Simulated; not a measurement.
{"series": "Ions by the loss of NH2 from TaFₙ(NH2), in the gas", "what_changes": "the number of F ligands, n", "about": "These values are gathered from the members' own records, and the series may have further members that aren't given here. A pair of members is compared in the methods that have both. The methods disagree on it if two put it in opposite orders, each by more than any stated margin, and it's otherwise too close to tell if one is within that margin. Signs are counted likewise. A percentage is null where the mean size is within the margin. Agreement between methods doesn't show that they're right.", "quantities": [{"quantity": "the threshold at 0 K of dissociative attachment, with the electron on what is lost, in eV", "methods_and_checks": ["A threshold is the least energy that an electron has to bring for the parts at rest, with no barrier or resonance calculated, and a negative one means that the step gives out energy. Single points in PySCF, in a triple-zeta basis with diffuse functions (quadruple zeta for CCSD(T)), on ωB97X-D3(BJ) structures, with a shared spin–orbit shift and, unless the value is vertical, zero-point energy. A member may never have been made. Each ion has the lowest form that any start reached. Other isomers weren't searched for, and may lie lower. Thresholds of attachment aren't checked against measurements."], "members": [{"member": "e⁻ + Ta(NH2) → Ta + NH2⁻", "note": "In the reference determinant of B2GP-PLYP-D3(BJ), Ta(NH2) is a mixture of spins (⟨S²⟩ is 2.20, against 2.00 for a pure triplet), which makes B2GP-PLYP-D3(BJ) less sure. One determinant may give only part of the spin–orbit lowering of the free Ta, so thresholds that produce it may be too high.", "ωB97M-V": 3.18, "PBE0-D3(BJ)": 3.44, "r²SCAN-D4": 3.59, "B2GP-PLYP-D3(BJ)": 3.26, "CCSD(T)": 3.17}, {"member": "e⁻ + TaF(NH2) → TaF + NH2⁻", "note": "The methods disagree on the spin of TaF(NH2): the quartet is lower in PBE0-D3(BJ), by up to 0.08 eV. The relaxed TaF(NH2) is taken as the doublet in every method. In the reference determinant of B2GP-PLYP-D3(BJ), TaF(NH2) is a mixture of spins (⟨S²⟩ is 1.31, against 0.75 for a pure doublet), which makes B2GP-PLYP-D3(BJ) less sure. Its own record has more doubts.", "ωB97M-V": 3.82, "PBE0-D3(BJ)": 4.0, "r²SCAN-D4": 4.21, "B2GP-PLYP-D3(BJ)": 3.92, "CCSD(T)": 3.7}, {"member": "e⁻ + TaF2(NH2) → TaF2 + NH2⁻", "note": "The methods disagree on the spin of TaF2: the doublet is lower in ωB97M-V, by up to 0.05 eV. The relaxed TaF2 is taken as the quartet in every method.", "ωB97M-V": 3.97, "PBE0-D3(BJ)": 3.78, "r²SCAN-D4": 3.75, "B2GP-PLYP-D3(BJ)": 3.92, "CCSD(T)": 3.8}, {"member": "e⁻ + TaF3(NH2) → TaF3 + NH2⁻", "ωB97M-V": 2.99, "PBE0-D3(BJ)": 3.25, "r²SCAN-D4": 3.31, "B2GP-PLYP-D3(BJ)": 3.07, "CCSD(T)": 2.88}, {"member": "e⁻ + TaF4(NH2) → TaF4 + NH2⁻", "ωB97M-V": 3.54, "PBE0-D3(BJ)": 3.59, "r²SCAN-D4": 3.6, "B2GP-PLYP-D3(BJ)": 3.62, "CCSD(T)": 3.5}], "agreement": {"margin": 0.05, "all methods": {"on_each_member's_sign": {"agree": 5, "disagree": 0}, "on_each_pair's_order": {"agree": 8, "disagree": 1, "too_close_to_tell": 1}}, "PBE0-D3(BJ) against ωB97M-V": {"on_each_member's_sign": {"agree": 5, "disagree": 0}, "on_each_pair's_order": {"agree": 9, "disagree": 1}, "mean_difference": 0.112, "mean_absolute_difference_as_percent_of_the_mean_size": 5.4, "mean_absolute_difference_in_changes_between_members_as_percent_of_their_mean_size": 42.7}, "r²SCAN-D4 against ωB97M-V": {"on_each_member's_sign": {"agree": 5, "disagree": 0}, "on_each_pair's_order": {"agree": 8, "disagree": 1, "too_close_to_tell": 1}, "mean_difference": 0.192, "mean_absolute_difference_as_percent_of_the_mean_size": 8.0, "mean_absolute_difference_in_changes_between_members_as_percent_of_their_mean_size": 61.2}, "B2GP-PLYP-D3(BJ) against ωB97M-V": {"on_each_member's_sign": {"agree": 5, "disagree": 0}, "on_each_pair's_order": {"agree": 9, "disagree": 0, "too_close_to_tell": 1}, "mean_difference": 0.058, "mean_absolute_difference_as_percent_of_the_mean_size": 2.2, "mean_absolute_difference_in_changes_between_members_as_percent_of_their_mean_size": 11.5}, "CCSD(T) against ωB97M-V": {"on_each_member's_sign": {"agree": 5, "disagree": 0}, "on_each_pair's_order": {"agree": 10, "disagree": 0}, "mean_difference": -0.09, "mean_absolute_difference_as_percent_of_the_mean_size": 2.6, "mean_absolute_difference_in_changes_between_members_as_percent_of_their_mean_size": 15.4}}}, {"quantity": "the threshold at 0 K of dissociative ionisation, in eV", "methods_and_checks": ["A threshold is the least energy that an electron has to bring for the parts at rest, with no barrier or resonance calculated, and a negative one means that the step gives out energy. Single points in PySCF, in a triple-zeta basis with diffuse functions (quadruple zeta for CCSD(T)), on ωB97X-D3(BJ) structures, with a shared spin–orbit shift and, unless the value is vertical, zero-point energy. A member may never have been made. Each ion has the lowest form that any start reached. Other isomers weren't searched for, and may lie lower. The check that follows covers only the members that are marked as within it. On 16 measured thresholds of dissociative ionisation (of halomethanes, three hydrides and three carbonyls), ωB97M-V is off by a mean of 0.25 eV (2.1%), which passes the limit of 3% that was set beforehand, as do its trends."], "members": [{"member": "e⁻ + Ta(NH2) → Ta⁺ + NH2 + 2 e⁻", "note": "In the reference determinant of B2GP-PLYP-D3(BJ), Ta(NH2) is a mixture of spins (⟨S²⟩ is 2.20, against 2.00 for a pure triplet), which makes B2GP-PLYP-D3(BJ) less sure. One determinant may give only part of the spin–orbit lowering of the free Ta⁺, so thresholds that produce it may be too high.", "ωB97M-V": 11.57, "PBE0-D3(BJ)": 11.38, "r²SCAN-D4": 11.37, "B2GP-PLYP-D3(BJ)": 11.52, "CCSD(T)": 11.53}, {"member": "e⁻ + TaF(NH2) → TaF⁺ + NH2 + 2 e⁻", "note": "The methods disagree on the spin of TaF(NH2): the quartet is lower in PBE0-D3(BJ), by up to 0.08 eV. The relaxed TaF(NH2) is taken as the doublet in every method. In the reference determinant of B2GP-PLYP-D3(BJ), TaF(NH2) is a mixture of spins (⟨S²⟩ is 1.31, against 0.75 for a pure doublet), which makes B2GP-PLYP-D3(BJ) less sure.", "ωB97M-V": 12.24, "PBE0-D3(BJ)": 11.99, "r²SCAN-D4": 12.07, "B2GP-PLYP-D3(BJ)": 12.14, "CCSD(T)": 12.13}, {"member": "e⁻ + TaF2(NH2) → TaF2⁺ + NH2 + 2 e⁻", "ωB97M-V": 12.63, "PBE0-D3(BJ)": 12.42, "r²SCAN-D4": 12.31, "B2GP-PLYP-D3(BJ)": 12.6, "CCSD(T)": 12.63}, {"member": "e⁻ + TaF3(NH2) → TaF3⁺ + NH2 + 2 e⁻", "ωB97M-V": 11.95, "PBE0-D3(BJ)": 11.89, "r²SCAN-D4": 11.82, "B2GP-PLYP-D3(BJ)": 11.91, "CCSD(T)": 11.87}], "agreement": {"margin": 0.05, "all methods": {"on_each_member's_sign": {"agree": 4, "disagree": 0}, "on_each_pair's_order": {"agree": 6, "disagree": 0}}, "PBE0-D3(BJ) against ωB97M-V": {"on_each_member's_sign": {"agree": 4, "disagree": 0}, "on_each_pair's_order": {"agree": 6, "disagree": 0}, "mean_difference": -0.177, "mean_absolute_difference_as_percent_of_the_mean_size": 1.5, "mean_absolute_difference_in_changes_between_members_as_percent_of_their_mean_size": 17.0}, "r²SCAN-D4 against ωB97M-V": {"on_each_member's_sign": {"agree": 4, "disagree": 0}, "on_each_pair's_order": {"agree": 6, "disagree": 0}, "mean_difference": -0.205, "mean_absolute_difference_as_percent_of_the_mean_size": 1.7, "mean_absolute_difference_in_changes_between_members_as_percent_of_their_mean_size": 17.3}, "B2GP-PLYP-D3(BJ) against ωB97M-V": {"on_each_member's_sign": {"agree": 4, "disagree": 0}, "on_each_pair's_order": {"agree": 6, "disagree": 0}, "mean_difference": -0.055, "mean_absolute_difference_as_percent_of_the_mean_size": 0.5, "mean_absolute_difference_in_changes_between_members_as_percent_of_their_mean_size": 6.3}, "CCSD(T) against ωB97M-V": {"on_each_member's_sign": {"agree": 4, "disagree": 0}, "on_each_pair's_order": {"agree": 6, "disagree": 0}, "mean_difference": -0.0575, "mean_absolute_difference_as_percent_of_the_mean_size": 0.5, "mean_absolute_difference_in_changes_between_members_as_percent_of_their_mean_size": 10.7}}}, {"quantity": "the threshold at 0 K of dissociative attachment, with the electron on what remains, in eV", "methods_and_checks": ["A threshold is the least energy that an electron has to bring for the parts at rest, with no barrier or resonance calculated, and a negative one means that the step gives out energy. Single points in PySCF, in a triple-zeta basis with diffuse functions (quadruple zeta for CCSD(T)), on ωB97X-D3(BJ) structures, with a shared spin–orbit shift and, unless the value is vertical, zero-point energy. A member may never have been made. Each ion has the lowest form that any start reached. Other isomers weren't searched for, and may lie lower. Thresholds of attachment aren't checked against measurements."], "members": [{"member": "e⁻ + Ta(NH2) → Ta⁻ + NH2", "note": "In the reference determinant of B2GP-PLYP-D3(BJ), Ta(NH2) is a mixture of spins (⟨S²⟩ is 2.20, against 2.00 for a pure triplet), which makes B2GP-PLYP-D3(BJ) less sure. One determinant may give only part of the spin–orbit lowering of the free Ta⁻, so thresholds that produce it may be too high.", "ωB97M-V": 4.08, "PBE0-D3(BJ)": 3.84, "r²SCAN-D4": 3.9, "B2GP-PLYP-D3(BJ)": 4.11, "CCSD(T)": 3.92}, {"member": "e⁻ + TaF(NH2) → TaF⁻ + NH2", "note": "The methods disagree on the spin of TaF(NH2): the quartet is lower in PBE0-D3(BJ), by up to 0.08 eV. The relaxed TaF(NH2) is taken as the doublet in every method. In the reference determinant of B2GP-PLYP-D3(BJ), TaF(NH2) is a mixture of spins (⟨S²⟩ is 1.31, against 0.75 for a pure doublet), which makes B2GP-PLYP-D3(BJ) less sure.", "ωB97M-V": 3.94, "PBE0-D3(BJ)": 3.85, "r²SCAN-D4": 3.95, "B2GP-PLYP-D3(BJ)": 4.02, "CCSD(T)": 3.85}, {"member": "e⁻ + TaF2(NH2) → TaF2⁻ + NH2", "note": "The methods disagree on the spin of TaF2⁻: the singlet is lower in r²SCAN-D4, by up to 0.10 eV. The relaxed TaF2⁻ is taken as the triplet in every method.", "ωB97M-V": 3.12, "PBE0-D3(BJ)": 3.11, "r²SCAN-D4": 3.21, "B2GP-PLYP-D3(BJ)": 3.18, "CCSD(T)": 3.07}, {"member": "e⁻ + TaF3(NH2) → TaF3⁻ + NH2", "ωB97M-V": 2.97, "PBE0-D3(BJ)": 3.05, "r²SCAN-D4": 3.08, "B2GP-PLYP-D3(BJ)": 2.98, "CCSD(T)": 2.84}], "agreement": {"margin": 0.05, "all methods": {"on_each_member's_sign": {"agree": 4, "disagree": 0}, "on_each_pair's_order": {"agree": 5, "disagree": 0, "too_close_to_tell": 1}}, "PBE0-D3(BJ) against ωB97M-V": {"on_each_member's_sign": {"agree": 4, "disagree": 0}, "on_each_pair's_order": {"agree": 5, "disagree": 0, "too_close_to_tell": 1}, "mean_difference": -0.065, "mean_absolute_difference_as_percent_of_the_mean_size": 3.0, "mean_absolute_difference_in_changes_between_members_as_percent_of_their_mean_size": 25.1}, "r²SCAN-D4 against ωB97M-V": {"on_each_member's_sign": {"agree": 4, "disagree": 0}, "on_each_pair's_order": {"agree": 5, "disagree": 0, "too_close_to_tell": 1}, "mean_difference": 0.0075, "mean_absolute_difference_as_percent_of_the_mean_size": 2.8, "mean_absolute_difference_in_changes_between_members_as_percent_of_their_mean_size": 22.9}, "B2GP-PLYP-D3(BJ) against ωB97M-V": {"on_each_member's_sign": {"agree": 4, "disagree": 0}, "on_each_pair's_order": {"agree": 6, "disagree": 0}, "mean_difference": 0.045, "mean_absolute_difference_as_percent_of_the_mean_size": 1.3, "mean_absolute_difference_in_changes_between_members_as_percent_of_their_mean_size": 5.8}, "CCSD(T) against ωB97M-V": {"on_each_member's_sign": {"agree": 4, "disagree": 0}, "on_each_pair's_order": {"agree": 6, "disagree": 0}, "mean_difference": -0.108, "mean_absolute_difference_as_percent_of_the_mean_size": 3.0, "mean_absolute_difference_in_changes_between_members_as_percent_of_their_mean_size": 8.9}}}]}